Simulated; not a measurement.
{"series": "Guests put into the same voids of amorphous ZrB₂, in which only the guest changes", "guest": "Au", "host": "amorphous ZrB₂", "what": "One extra Au atom, put in turn into each cell's roomiest void and the roomiest that lies 4.5 Å or more from that, and the lowest way that was found out of the place in which it comes to rest. That can be the site of a host atom, which it has pushed away. These are single hops, often uphill or with neighbours moving too, and not a path across the film.", "method": "Plane-wave PAW DFT in our DFT code, in neutral cells at the host's own lattice, with a Gaussian smearing of 0.1 eV and no vibrational terms. r²SCAN relaxed the atoms to about 0.025 eV/Å, and ran climbing-image elastic bands to 0.06, at the one k-point (¼, ¼, ¼) and without the program's default test that a top has only one unstable direction. Its energies are single points with a search for lower electronic states, on a shifted 2×2×2 mesh, with a smooth cutoff centred on 510 eV, and are extrapolated to no smearing. PBEsol and RPBE have the same structures, scaled to the host's volume in that functional, with no relaxation or search of their own, so a very low barrier can come out negative. They start from r²SCAN's state, or for a foreign guest from V to Ni afresh, with a moment on it.", "search": "The learned potential PET-MAD-S 1.6 let the guest fall, up to six times, to any lower state that it found within 2 Å or behind a barrier under 0.3 eV. It then pulled it in up to 16 directions until it rested in a well 2 Å or more away, and relaxed up to six of those paths. r²SCAN ran up to four of the lowest. From r²SCAN's start, another learned potential then made bands to up to 32 points around the guest, and r²SCAN ran up to three of the lowest. Where r²SCAN met a lower start, both searches proposed again from there, for up to six rounds in all. r²SCAN's lowest band from the last start that moves the guest 1.8 Å or more is given, with any that ends in a well preferred. In 2 of the voids a like guest's result pointed to a much lower path or site, so its path, or its whole structure with this guest in its place, was tried too, with more rounds from any lower start. ", "definitions": "The solution energy is the cell's with the guest, less the host's and that of an atom of the guest's element. Where the host relaxed to a lower state once the guest was taken out, that state is the reference (host_settled_by_eV). The barrier is the path's top over its start, and the top over the element is the sum of those two. Any settling of the glass along the path counts in its top and end. An element's reference is its crystal, relaxed in each functional: face-centred cubic Au. A rate is (kT/h) exp(−barrier/kT), with that prefactor assumed, for a guest that is already at the start. It ignores the hop back, and so is no rate of diffusion. Neighbours lie within 0.45 Å of the sum of the two covalent radii. Charges and volumes are Bader's, and are null where the program warned of unstable basins at or beside the guest, and for Be, whose charges proved erratic. Moments are Hirshfeld's, and in a host that is otherwise no magnet a small one on the cell alone may be an artefact. atoms_near lists those within 3.6 Å of the guest, by their x, y and z from it in Å. band is at the one k-point, and gives each image's distance of the guest from its start in Å, and its energy in eV. Of the other bands, an unfinished one was usually stopped as too high, so its top is no saddle, and one to no well ends under 0.05 eV below its top. band's_warnings are the program's own codes. estimated_change_at_a_relaxed_volume_eV comes from the pressures and the bulk modulus, and isn't included in any value.", "lab_check": "This missed its check. It rests on three loose measurements of Cu's activation energy, with a mark of 25% on average. The last probably includes the energy of solution, and our mean top over the element is 58% under it. We found no value that we could use for amorphous Ta–N, Ta–Si–N, Ti–Si–N, W–N or a carbide. In 32 scored cases in metallic glasses the same barrier was on average 53% off, and too low in all. So these single hops' barriers and rates shouldn't be taken for those of long-range diffusion. No solution energy was checked.", "known_errors": "Sites differ, so in nitrides and carbides a case's mean solution energy has a standard error of about 0.24 eV (34% of its typical size), and its mean barrier one of 0.23 eV (18%). In other hosts those are 0.16 eV (26%) and 0.18 eV (16%). A missed path leaves a barrier too high, and a missed site leaves a solution energy too high and usually its barrier too low. A settling of the glass that no run exposed counts as binding, and leaves a solution energy too low. The later rounds of the search lowered the first round's top by over 0.1 eV in 161 of 791 voids. In 5% of hops the motion across the top is chiefly the host's, so the barrier of the guest's own step may differ. In 15 cases, a search twice as hard from another seed moved 90 solution energies by a mean of 0.24 eV (31% of their mean size): 22 down and 14 up by over 0.1 eV, and at worst by 2.0. It moved 88 barriers by a mean of 0.29 eV (22% of their mean size): 22 down and 24 up by over 0.1 eV, and at worst by 2.5. It moved those 15 cases' mean barriers by a mean of 0.16 eV (12% of their mean size). Going from the one k-point to the mesh moved 1309 barriers of voids and vacancies by a mean of 0.05 eV (5% of their mean size), and a 3×3×3 mesh then moved 16 voids' barriers by a mean of 0.02 eV (1% of their mean size). VASP's r²SCAN, on the same structures, differed from 23 barriers by a mean of 0.005 eV (0.5% of their mean size). The test of a top's order left 13 voids' barriers unchanged, 12 of them in metallic glasses. Three more, in trial cells of nitrides, gave no comparison, as the repeat found a lower start. No larger cell was tried.", "the_host": {"cells": "3 periodic cells with no surface, chosen from four or five for a low energy and no strong Bragg peak, though so small a cell can be partly ordered or demixed. Learned potentials quenched them from the melt (NEP89, under 1 GPa, at about 9 and 40 K/ps). The learned PET-MAD-S 1.6 annealed each briefly and kept whichever of 600 or more local disturbances, swaps of unlike atoms among them, lowered it, and r²SCAN relaxed it to about zero stress. Such a glass can still settle further, and a deposited film can be more porous, less pure or crystalline.", "atoms_in_a_cell": {"B": 80, "Zr": 40}, "in_r²SCAN_without_spin": {"density_g_cm3": 5.58, "one_cell's_rough_bulk_modulus_GPa": 190, "states_at_the_Fermi_level_per_eV_and_atom": 0.25, "mean_Bader_charges_e": {"B": -0.79, "Zr": 1.57}}}, "over_the_voids": {"solution_energy_eV": {"count": 6, "mean": {"PBEsol": 0.66, "RPBE": 0.83}, "r²SCAN's_range": [-0.33], "r²SCAN's_standard_error": 0.33, "methods'_agreement_beyond_0.05_eV": {"on_each_member's_sign": {"agree": 6, "disagree": 0}, "on_each_pair's_order": {"agree": 13, "disagree": 0, "too_close_to_tell": 2}}}, "barrier_eV": {"count": 6, "mean": {"r²SCAN": 2.09, "RPBE": 1.97}, "r²SCAN's_range": [2.91], "r²SCAN's_standard_error": 0.23, "methods'_agreement_beyond_0.05_eV": {"on_each_member's_sign": {"agree": 6, "disagree": 0}, "on_each_pair's_order": {"agree": 15, "disagree": 0}}}, "top_over_the_element_eV": {"count": 6, "mean": {"r²SCAN": 2.87, "PBEsol": 2.76, "RPBE": 2.8}, "r²SCAN's_range": [2.06, 4.02], "r²SCAN's_standard_error": 0.29, "methods'_agreement_beyond_0.05_eV": {"on_each_member's_sign": {"agree": 6, "disagree": 0}, "on_each_pair's_order": {"agree": 13, "disagree": 2}}}}, "voids": [{"cell": 1, "took_the_site_of_a_host_atom": "B", "solution_energy_eV": {"PBEsol": 2.06, "RPBE": 2.14}, "barrier_eV": {"PBEsol": 1.49, "RPBE": 1.24}, "top_over_the_element_eV": {"PBEsol": 3.55, "RPBE": 3.38}, "end_over_start_eV": {"PBEsol": 0.25, "RPBE": 0.08}, "log10_of_the_hop's_rate_per_s": {"100 °C": {"r²SCAN": -5.0, "PBEsol": -7.3, "RPBE": -3.8, "spread": 3.5}, "400 °C": {"r²SCAN": 3.2, "PBEsol": 2.0, "RPBE": 3.9, "spread": 1.9}}, "in_r²SCAN": {"start's_distance_from_the_void_Å": 2.0, "at_the_start": {"neighbours": {"B": {"count": 5, "shortest_Å": 2.19, "mean_Å": 2.3}, "Zr": {"count": 7, "shortest_Å": 2.66, "mean_Å": 2.95}}, "charge_e": -1.11, "volume_Å³": 20.2, "moment_μB": 0.0}, "host_atoms_displaced_over_1_Å_at_the_start": {"B": 2}, "rise_in_the_cell's_pressure_on_insertion_GPa": 3.14, "estimated_change_at_a_relaxed_volume_eV": {"solution_energy": -0.23, "barrier": -0.19}, "at_the_top": {"neighbours": {"B": {"count": 4, "shortest_Å": 2.12, "mean_Å": 2.27}, "Zr": {"count": 7, "shortest_Å": 2.57, "mean_Å": 3.0}}, "charge_e": -1.17, "volume_Å³": 21.1, "moment_μB": 0.0, "atoms_near": "B 1.18 1.44 -1.02; B 1.47 -0.12 -1.56; B -0.06 -1.81 1.37; B -1.71 0.48 -1.81; Zr -2.41 -0.53 0.73; Zr 2.19 -1.58 0.49; Zr -0.98 2.62 -0.63; Zr 1.80 1.97 1.39; B -0.59 -1.12 2.81; Zr -1.33 -2.70 -0.67; Zr -0.26 -1.39 -3.02; B -2.61 -0.92 -1.93; Zr -1.10 1.79 2.66"}, "moving_most_across_the_top": "B, 2.1 Å from the guest", "at_the_end": {"neighbours": {"B": {"count": 4, "shortest_Å": 2.11, "mean_Å": 2.4}, "Zr": {"count": 6, "shortest_Å": 2.69, "mean_Å": 2.92}}, "charge_e": -1.19, "volume_Å³": 22.1, "moment_μB": 0.0}, "jump_Å": 2.66, "neighbours_left_behind": 8, "other_atoms_that_moved_over_1_Å": ["B 2.3", "B 1.1"], "band": [[0.0, 0.0], [0.6, 0.55], [1.2, 0.48], [1.6, 0.47], [1.6, 0.53], [1.7, 0.32], [1.8, 0.95], [2.1, 1.32], [2.4, 1.39], [2.5, 0.62], [2.7, 0.23]], "other_bands'_tops_eV": ["2.77 (unfinished)", "3.18 (unfinished)", "2.94 (unfinished)"], "moved_with_spin": false, "rise_in_the_cell's_pressure_from_start_to_top_GPa": 1.13}}, {"cell": 1, "solution_energy_eV": {"PBEsol": 0.48, "RPBE": 0.46}, "barrier_eV": {"PBEsol": 2.09, "RPBE": 2.09}, "top_over_the_element_eV": {"PBEsol": 2.57, "RPBE": 2.56}, "end_over_start_eV": {"PBEsol": 1.96}, "log10_of_the_hop's_rate_per_s": {"100 °C": {"r²SCAN": -17.8, "PBEsol": -15.4, "RPBE": -15.4, "spread": 2.4}, "400 °C": {"r²SCAN": -3.8, "PBEsol": -2.5, "RPBE": -2.5, "spread": 1.3}}, "in_r²SCAN": {"start's_distance_from_the_void_Å": 1.1, "at_the_start": {"neighbours": {"B": {"count": 4, "shortest_Å": 2.23, "mean_Å": 2.39}, "Zr": {"count": 6, "shortest_Å": 2.88, "mean_Å": 3.03}}, "charge_e": -0.86, "volume_Å³": 21.9, "moment_μB": 0.0, "atoms_near": "B -1.55 0.72 -1.43; B 1.73 1.28 0.69; B 2.06 -0.15 1.41; B -0.78 -2.35 0.64; B -1.50 0.95 2.12; Zr 0.00 -1.04 2.69; Zr 1.14 2.03 -1.74; Zr -1.19 -1.64 -2.13; Zr 1.79 -2.32 0.24; Zr -2.69 -0.85 0.85; B 1.71 1.35 2.45; B -0.93 1.01 -3.05; B -3.15 -0.11 -1.54; Zr 0.30 3.23 1.41"}, "host_atoms_displaced_over_1_Å_at_the_start": {"B": 3}, "rise_in_the_cell's_pressure_on_insertion_GPa": 3.23, "estimated_change_at_a_relaxed_volume_eV": {"solution_energy": -0.24, "barrier": -0.03}, "at_the_top": {"neighbours": {"B": {"count": 5, "shortest_Å": 2.13, "mean_Å": 2.35}, "Zr": {"count": 6, "shortest_Å": 2.88, "mean_Å": 3.14}}, "charge_e": -0.63, "volume_Å³": 19.9, "moment_μB": 0.0}, "moving_most_across_the_top": "the guest", "at_the_end": {"neighbours": {"B": {"count": 4, "shortest_Å": 2.26, "mean_Å": 2.35}, "Zr": {"count": 6, "shortest_Å": 2.65, "mean_Å": 3.02}}, "charge_e": -0.99, "volume_Å³": 21.7, "moment_μB": 0.0}, "jump_Å": 2.57, "neighbours_left_behind": 5, "other_atoms_that_moved_over_1_Å": ["B 2.9", "B 1.7", "B 1.5", "B 1.3", "Zr 1.2"], "band": [[0.0, 0.0], [0.3, 0.57], [0.7, 1.74], [1.3, 2.31], [1.6, 2.21], [1.7, 1.98], [1.7, 1.62], [1.8, 1.62], [1.9, 1.61], [2.3, 1.78], [2.6, 1.73]], "band's_warnings": ["neb_end_point"], "other_bands'_tops_eV": ["3.20"], "moved_with_spin": false, "rise_in_the_cell's_pressure_from_start_to_top_GPa": 0.2}}, {"cell": 2, "doubts": ["Some of these results are doubtful; see the notes after them."], "solution_energy_eV": {"r²SCAN": -0.33, "PBEsol": -0.24, "RPBE": -0.18}, "barrier_eV": {"r²SCAN": 2.39, "PBEsol": 2.36, "RPBE": 2.29}, "top_over_the_element_eV": {"r²SCAN": 2.06, "PBEsol": 2.13, "RPBE": 2.12}, "end_over_start_eV": {"r²SCAN": 2.4, "RPBE": 2.34}, "log10_of_the_hop's_rate_per_s": {"100 °C": {"r²SCAN": -19.4, "PBEsol": -19.0, "RPBE": -18.1, "spread": 1.3}, "400 °C": {"r²SCAN": -4.8, "PBEsol": -4.6, "RPBE": -4.0, "spread": 0.8}}, "in_r²SCAN": {"start's_distance_from_the_void_Å": 0.2, "at_the_start": {"neighbours": {"B": {"count": 3, "shortest_Å": 2.38, "mean_Å": 2.4}, "Zr": {"count": 6, "shortest_Å": 2.75, "mean_Å": 2.84}}, "charge_e": -1.14, "volume_Å³": 21.7, "moment_μB": 0.0}, "host_atoms_displaced_over_1_Å_at_the_start": {"B": 2}, "rise_in_the_cell's_pressure_on_insertion_GPa": 2.6, "estimated_change_at_a_relaxed_volume_eV": {"solution_energy": -0.16, "barrier": -0.09}, "at_the_top": {"neighbours": {"B": {"count": 5, "shortest_Å": 2.22, "mean_Å": 2.38}, "Zr": {"count": 6, "shortest_Å": 2.54, "mean_Å": 2.94}}, "charge_e": -0.9, "volume_Å³": 19.8, "moment_μB": 0.0, "atoms_near": "B 0.49 1.17 1.82; B 1.24 0.65 -1.78; B 0.52 -2.09 -1.08; B 1.89 -1.08 -1.22; B 1.02 -0.45 2.26; Zr -1.16 -2.06 0.93; B -0.51 0.83 -2.46; Zr 2.57 0.62 0.63; Zr -0.13 2.59 -0.83; Zr -2.44 -0.50 -1.35; B -0.72 2.31 2.03; B -1.04 -2.61 -1.64; Zr 1.88 -2.51 0.89; B 2.21 2.06 -1.57; B -2.10 1.42 -2.43; Zr -1.04 0.15 3.40; Zr 0.55 -1.22 -3.30"}, "moving_most_across_the_top": "B, 3.2 Å from the guest", "at_the_end": {"neighbours": {"B": {"count": 5, "shortest_Å": 2.14, "mean_Å": 2.3}, "Zr": {"count": 6, "shortest_Å": 2.56, "mean_Å": 2.87}}, "charge_e": -0.95, "volume_Å³": 18.6, "moment_μB": 0.0}, "jump_Å": 2.44, "neighbours_left_behind": 5, "other_atoms_that_moved_over_1_Å": [], "band": [[0.0, 0.0], [0.2, 0.14], [0.4, 0.47], [0.8, 1.16], [1.2, 1.82], [1.6, 2.22], [2.0, 2.37], [2.1, 2.39], [2.2, 2.37], [2.4, 2.33], [2.4, 2.3]], "other_bands'_tops_eV": ["2.48", "3.72 (unfinished)", "3.72 (unfinished)", "4.30 (unfinished)"], "moved_with_spin": false, "rise_in_the_cell's_pressure_from_start_to_top_GPa": 0.67}, "notes_on_the_results": {"doubts": ["The end lies under 0.05 eV below the top, on the band or in the single points, so the guest may fall straight back."]}}, {"cell": 2, "took_the_site_of_a_host_atom": "B", "solution_energy_eV": {"r²SCAN": 1.11, "PBEsol": 1.01, "RPBE": 1.16}, "barrier_eV": {"r²SCAN": 2.91, "PBEsol": 3.1, "RPBE": 2.85}, "top_over_the_element_eV": {"r²SCAN": 4.02, "PBEsol": 4.11, "RPBE": 4.01}, "end_over_start_eV": {"r²SCAN": 2.46, "PBEsol": 2.63, "RPBE": 2.46}, "log10_of_the_hop's_rate_per_s": {"100 °C": {"r²SCAN": -26.4, "PBEsol": -29.0, "RPBE": -25.6, "spread": 3.4}, "400 °C": {"r²SCAN": -8.6, "PBEsol": -10.1, "RPBE": -8.2, "spread": 1.9}}, "in_r²SCAN": {"start's_distance_from_the_void_Å": 1.2, "at_the_start": {"neighbours": {"B": {"count": 3, "shortest_Å": 2.11, "mean_Å": 2.22}, "Zr": {"count": 7, "shortest_Å": 2.58, "mean_Å": 3.0}}, "charge_e": -1.15, "volume_Å³": 20.5, "moment_μB": 0.0}, "host_atoms_displaced_over_1_Å_at_the_start": {"B": 1}, "rise_in_the_cell's_pressure_on_insertion_GPa": 2.49, "estimated_change_at_a_relaxed_volume_eV": {"solution_energy": -0.14, "barrier": -0.19}, "at_the_top": {"neighbours": {"B": {"count": 3, "shortest_Å": 1.99, "mean_Å": 2.19}, "Zr": {"count": 7, "shortest_Å": 2.56, "mean_Å": 2.97}}, "charge_e": -1.19, "volume_Å³": 21.2, "moment_μB": 0.0}, "moving_most_across_the_top": "the guest", "at_the_end": {"neighbours": {"B": {"count": 4, "shortest_Å": 2.0, "mean_Å": 2.21}, "Zr": {"count": 6, "shortest_Å": 2.62, "mean_Å": 2.84}}, "charge_e": -1.38, "volume_Å³": 20.5, "moment_μB": 0.0}, "jump_Å": 3.22, "neighbours_left_behind": 7, "other_atoms_that_moved_over_1_Å": ["B 2.2"], "band": [[0.0, 0.0], [0.2, 0.09], [0.7, 0.46], [1.0, 0.75], [1.4, 1.45], [1.7, 2.21], [2.1, 2.9], [2.5, 3.04], [2.7, 2.97], [3.0, 2.7], [3.2, 2.48]], "other_bands'_tops_eV": ["3.64 (unfinished)", "3.89 (unfinished)", "4.10 (unfinished)", "4.10 (unfinished)"], "moved_with_spin": false, "rise_in_the_cell's_pressure_from_start_to_top_GPa": 1.31}}, {"cell": 3, "solution_energy_eV": {"r²SCAN": 0.86, "PBEsol": 0.52, "RPBE": 0.89}, "barrier_eV": {"r²SCAN": 1.59, "PBEsol": 1.68, "RPBE": 1.44}, "top_over_the_element_eV": {"r²SCAN": 2.45, "PBEsol": 2.2, "RPBE": 2.33}, "end_over_start_eV": {"r²SCAN": 0.83, "PBEsol": 0.95, "RPBE": 0.66}, "log10_of_the_hop's_rate_per_s": {"100 °C": {"r²SCAN": -8.6, "PBEsol": -9.7, "RPBE": -6.5, "spread": 3.2}, "400 °C": {"r²SCAN": 1.2, "PBEsol": 0.6, "RPBE": 2.4, "spread": 1.8}}, "host_settled_by_eV": {"r²SCAN": 0.14}, "in_r²SCAN": {"start's_distance_from_the_void_Å": 0.2, "at_the_start": {"neighbours": {"B": {"count": 5, "shortest_Å": 2.26, "mean_Å": 2.34}, "Zr": {"count": 5, "shortest_Å": 2.6, "mean_Å": 2.78}}, "charge_e": -0.96, "volume_Å³": 18.9, "moment_μB": 0.0}, "host_atoms_displaced_over_1_Å_at_the_start": {"B": 2}, "rise_in_the_cell's_pressure_on_insertion_GPa": 1.88, "estimated_change_at_a_relaxed_volume_eV": {"solution_energy": -0.15, "barrier": -0.09}, "at_the_top": {"neighbours": {"B": {"count": 2, "shortest_Å": 2.12, "mean_Å": 2.31}, "Zr": {"count": 5, "shortest_Å": 2.62, "mean_Å": 2.96}}, "charge_e": -0.75, "volume_Å³": 21.3, "moment_μB": 0.0}, "moving_most_across_the_top": "the guest", "at_the_end": {"neighbours": {"B": {"count": 3, "shortest_Å": 2.19, "mean_Å": 2.29}, "Zr": {"count": 6, "shortest_Å": 2.66, "mean_Å": 3.01}}, "charge_e": -1.11, "volume_Å³": 22.9, "moment_μB": 0.0}, "jump_Å": 2.26, "neighbours_left_behind": 6, "other_atoms_that_moved_over_1_Å": ["B 3.2", "B 1.6", "B 1.1"], "band": [[0.0, 0.0], [0.1, 0.47], [0.2, 0.83], [0.2, 0.98], [0.4, 1.14], [1.1, 1.6], [1.8, 0.96], [2.1, 0.66], [2.2, 0.9], [2.2, 0.95], [2.3, 0.72]], "band's_warnings": ["neb_end_point"], "other_bands'_tops_eV": ["1.65", "2.26 (unfinished)", "2.89 (unfinished)", "3.62 (unfinished)"], "moved_with_spin": false, "rise_in_the_cell's_pressure_from_start_to_top_GPa": 0.65}}, {"cell": 3, "doubts": ["Some of these results are doubtful; see the notes after them."], "barrier_eV": {"r²SCAN": 2.06, "PBEsol": 1.87, "RPBE": 1.93}, "end_over_start_eV": {"r²SCAN": 2.02, "PBEsol": 1.97, "RPBE": 1.96}, "log10_of_the_hop's_rate_per_s": {"100 °C": {"r²SCAN": -15.0, "PBEsol": -12.4, "RPBE": -13.2, "spread": 2.6}, "400 °C": {"r²SCAN": -2.3, "PBEsol": -0.9, "RPBE": -1.3, "spread": 1.4}}, "host_settled_by_eV": {"r²SCAN": 0.2}, "in_r²SCAN": {"start's_distance_from_the_void_Å": 0.6, "at_the_start": {"neighbours": {"B": {"count": 5, "shortest_Å": 2.17, "mean_Å": 2.32}, "Zr": {"count": 6, "shortest_Å": 2.73, "mean_Å": 2.96}}, "charge_e": -0.96, "volume_Å³": 20.2, "moment_μB": 0.0, "atoms_near": "B 1.12 1.19 1.42; B -1.72 -1.16 -0.82; B 2.18 0.76 0.17; B -1.21 0.31 -1.99; B -1.15 1.90 -1.22; Zr -2.52 0.88 0.60; Zr 1.19 -1.07 -2.29; Zr 1.81 -1.44 1.62; Zr -1.38 -2.30 1.39; Zr 0.71 3.06 -0.19; B 0.21 2.41 2.07; B 2.58 1.29 -1.38; Zr -0.31 0.34 3.20; B -2.94 -0.18 -1.42; B -1.51 -2.82 -1.13; B 0.12 -3.41 -0.59"}, "host_atoms_displaced_over_1_Å_at_the_start": {}, "rise_in_the_cell's_pressure_on_insertion_GPa": 1.87, "estimated_change_at_a_relaxed_volume_eV": {"solution_energy": -0.16, "barrier": 0.01}, "at_the_top": {"neighbours": {"B": {"count": 2, "shortest_Å": 2.11, "mean_Å": 2.23}, "Zr": {"count": 6, "shortest_Å": 2.53, "mean_Å": 2.92}}, "charge_e": -1.11, "volume_Å³": 21.4, "moment_μB": 0.0}, "moving_most_across_the_top": "the guest", "at_the_end": {"neighbours": {"B": {"count": 3, "shortest_Å": 2.13, "mean_Å": 2.2}, "Zr": {"count": 5, "shortest_Å": 2.56, "mean_Å": 2.75}}, "charge_e": -1.29, "volume_Å³": 21.5, "moment_μB": 0.0}, "jump_Å": 2.17, "neighbours_left_behind": 7, "other_atoms_that_moved_over_1_Å": ["B 2.4"], "band": [[0.0, 0.0], [0.2, 1.09], [0.1, 1.22], [0.1, 1.29], [0.5, 1.21], [1.6, 2.13], [2.2, 1.97]], "other_bands'_tops_eV": ["2.53", "2.53 (unfinished)", "2.98 (unfinished)", "2.98 (unfinished)", "3.70 (unfinished)"], "moved_with_spin": false, "rise_in_the_cell's_pressure_from_start_to_top_GPa": -0.08}, "notes_on_the_results": {"doubts": ["The end lies under 0.05 eV below the top, on the band or in the single points, so the guest may fall straight back."]}}], "run_times": ["a search for paths on the learned potential PET-MAD-S 1.6 (121 atoms): 5,457 s on 16 vCPUs (AMD EPYC).", "r²SCAN relaxations and elastic bands in our DFT code, for a guest in a void, 19 runs (121 atoms): 19 to 72 s each on one H100.", "searches for saddles and their ends with a learned potential, and not DFT, 9 runs (121 atoms): 25 to 171 s each on one shared H100.", "searches for lower electronic states, and single points in r²SCAN, PBEsol and RPBE, in our DFT code, 10 runs (120 to 121 atoms): 22 to 83 s each on one H100.", "a search for paths on the learned potential PET-MAD-S 1.6, 3 runs (121 atoms): 1,306 to 2,257 s each on 4 vCPUs (AMD EPYC, Intel Xeon).", "r²SCAN relaxation of an element's crystal in our DFT code (1 atoms): 7 s on 8 vCPUs (AMD EPYC).", "PBEsol relaxation of an element's crystal in our DFT code (1 atoms): 7 s on 8 vCPUs (AMD EPYC).", "RPBE relaxation of an element's crystal in our DFT code (1 atoms): 7 s on 8 vCPUs (AMD EPYC).", "searches for lower electronic states, and single points in r²SCAN, PBEsol and RPBE, in our DFT code (120 atoms): 20 s on one H200."]}